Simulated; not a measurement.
{"formula": "CrMnCo2", "space_group": "P4/mmm", "property": "orbital make-up of the electronic states", "method": {"name": "r²SCAN, with Löwdin's projections of the states", "program": "our DFT code", "known_error": "In our tests on 61 crystals, our DFT code and VASP agreed within 0.05 eV on a centre and 1 point on a share nine times in ten, but another choice of orbitals often changes a share by 10 to 60% of itself, and typically moves a centre by 0.1 eV, or by 0.3 for an early metal's d and 0.7 for a metal's p."}, "notes": ["Our DFT code projects the states on free atoms' orbitals, made orthogonal by Löwdin's method, and our own script averages over energy, so counts and shares are approximate.", "A shell's centre is the mean energy of the middle 80% of its filled states, over all its element's atoms, and its marks are the means around their 10% and 90% points. Its count includes its share of the bonds, so a formally empty shell has one too.", "Energies are from the Fermi level, and states are counted down to −12 eV, or −17 for Cr 3d. A shell may have gaps between its marks, so its centre is a mean and needn't be a level. Weight in a distant band can pull a mark far out, and the centre too.", "Densities of states are of both spins, and are converged to about 5%, except beside narrow peaks and in dips. Those at the Fermi level are averaged over about 0.1 eV, so beside a steep edge they take in its tail.", "The rest of the states lies in shells that aren't named, such as most elements' outer s, or in no orbital, as between the atoms. Most metals' empty p shells aren't projected on, so their neighbours' counts and shares take in part of that weight.", "The remaining notes are on the crystal's structure and ground state.", "r²SCAN puts the magnetic metals Cr, Fe and Co too low in energy beside many of their compounds, so one that has been made can seem unstable, most of all where that element is among its competing phases.", "r²SCAN can give a metal moments that are too large, or that the real one lacks, and can choose the wrong order."], "caution": "The crystal's structure or ground state is in some doubt; see the notes after the results.", "structure": {"cell": {"a": 4.012, "c": 2.843}, "sites": [["Cr", "1a", 0, 0, 0], ["Mn", "1c", 0.5, 0.5, 0], ["Co", "2e", 0, 0.5, 0.5]], "relaxed_in": "r²SCAN", "starting_structure": "a calculated one from the Alexandria database"}, "values": {"filled_shells": {"Cr 3d": {"electrons_per_atom": 5.2, "centre_eV": -2.03, "lower_mark_eV": -4.3, "upper_mark_eV": -0.4}, "Mn 3d": {"electrons_per_atom": 5.7, "centre_eV": -2.42, "lower_mark_eV": -4.5, "upper_mark_eV": -0.9}, "Co 3d": {"electrons_per_atom": 7.8, "centre_eV": -2.24, "lower_mark_eV": -4.1, "upper_mark_eV": -0.9}}, "states_at_the_fermi_level_per_eV_per_atom": 0.9, "mean_states_per_eV_per_atom_in_ranges_from_the_fermi_level": {"−1.5 to 0 eV": 1.56, "−0.3 to 0 eV": 0.7, "0 to 0.3 eV": 1.03, "0 to 1.5 eV": 0.63}, "shares_at_the_fermi_level_percent": {"Cr 3d": 46, "Co 3d": 28, "Mn 3d": 18, "the rest": 8}, "states_at_the_fermi_level_per_eV_per_atom_of_its_element": {"Cr 3d": 1.64, "Mn 3d": 0.66, "Co 3d": 0.5}}, "ground_state": {"method": "r²SCAN", "program": "our DFT code", "energy_above_hull_meV_per_atom": 169, "magnetic_order": "ferromagnetic"}, "notes_on_the_results": {"notes": ["Within 1.5 eV of the Fermi level the density of states, per eV and atom and averaged over about 0.1 eV, is highest (2.92) at −1.45 eV. It stays above half of that from −1.93 to −0.98 eV, which reaches beyond those 1.5 eV. Within 1.5 eV of the Fermi level it is lowest (0.31) at +0.80 eV.", "The remaining notes are on the crystal's structure and ground state.", "The crystal's relaxation moved far from the starting structure.", "The crystal's relaxation began in space group Cmmm with 4 atoms in the primitive cell, and ended within 0.03 Å of the higher symmetry of space group P4/mmm.", "Another structure of this formula, one from Alexandria in space group P4/mmm too, with much the same sites but 4% larger in volume, lies 28 meV per atom below the crystal."]}, "run_times": {"this_property": ["Our DFT code, r²SCAN single point with density of states (4 atoms, 972 k-points, 5,888-point k-mesh for the density of states, spin-polarised): 1.8 min on 4 vCPUs (Intel Xeon)."]}}